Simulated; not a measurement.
{"formula": "CoCl2", "space_group": "R-3m", "property": "the electronic and static permittivities, Born charges and optical vibrations at Γ", "method": {"name": "the dielectric response, starting from the crystal as relaxed in HSE06+D3", "program": "our DFT code", "run_in": "HSE06+D3", "as_run": ["Our DFT code calculated the response to a field and the vibrations at Γ by perturbation theory in HSE06+D3, for the relaxed crystal, in its magnetic order. The force constants come from a coarser k-mesh than usual, on which soft polar vibrations come out too soft."], "by_quantity": ["birefringence: HSE06+D3, of the electrons alone, at long wavelengths; in size", "refractive index: HSE06+D3, of the electrons alone, at long wavelengths"], "in_general": "Perturbation theory gives the electronic permittivity and, except in most magnets, the Born charges. Where it can't take the ground state's functional, another stands in. Harmonic vibrations give the ions' part. Against measurements, r²SCAN's electronic permittivity was typically 5% off (HSE06's 2%), at worst 31% high or 66% low, and the top frequency 3%. Across 120 crystals, r²SCAN's static permittivity was typically 4% off below 20, and 21% above. Our DFT code gives the electrons' response and force constants. A repeat uses VASP. Our own scripts take slopes where runs give only forces or Berry phases, impose symmetry and sum rules, find the modes, and apply Gonze and Lee's formulas."}, "notes": ["Our DFT code calculated the response to a field and the vibrations at Γ by perturbation theory in HSE06+D3, for the relaxed crystal, in its magnetic order. The force constants come from a coarser k-mesh than usual, on which soft polar vibrations come out too soft."], "caution": "Some of these results are doubtful; see the notes after them.", "structure": {"cell": {"a": 3.538, "c": 17.036}, "sites": [["Co", "3a", 0, 0, 0], ["Cl", "6c", 0, 0, 0.2558]], "relaxed_in": "HSE06+D3", "starting_structure": "a measured one from the Crystallography Open Database"}, "values": {"electronic_permittivity": 3.45, "static_permittivity": 5.4, "refractive_index": 1.856, "birefringence": 0.193, "lowest_optical_vibration_at_Γ_in_cm⁻¹": 167, "highest_vibration_at_Γ_without_the_longitudinal_shift_in_cm⁻¹": 260, "highest_vibration_at_Γ_with_the_longitudinal_shift_in_cm⁻¹": 293}, "notes_on_the_results": {"notes": ["Electronic permittivity ε∞, with the ions held: 3.68 in the plane of a and b and 2.98 along c, with a mean of 3.45. Well below the gap and above the vibrations, the mean gives a refractive index of 1.856, and the birefringence is 0.193, with the lower index for a field along c.", "Born charges in e, as means over directions: Co +1.98 (principal values +1.33, +2.31 and +2.31), Cl −0.99 (principal values −1.16, −1.16 and −0.67).", "Static permittivity, with the ions free and the cell held: 6.33 in the plane of a and b and 3.67 along c, with a mean of 5.44. Of the 1.99 that the ions add to the mean, 1.76 comes from the vibration at 224 cm⁻¹ (kinetic energy 55% Co and 45% Cl) and 0.23 from that at 253 cm⁻¹ (55% Co and 45% Cl). The polar vibrations' mean frequency, weighted by what each adds and taken over inverse squares, is 227 cm⁻¹.", "Optical vibrations at Γ, without the longitudinal shift, in cm⁻¹: 167 (×2), 224* (×2), 253*, 260. Those marked * are infrared-active. The lowest one's kinetic energy is 100% Cl, and the highest one's 100% Cl. With the field that a long polar wave brings, the highest frequency in any direction is 293 cm⁻¹, and that vibration's kinetic energy is 55% Co and 45% Cl."], "on_the_method": {"caveats": ["D3's coefficients change steeply with this crystal's size, which may have given it a false cell, energy, modulus or magnetic order."]}}, "run_times": {"this_calculation": ["Our DFT code, HSE06+D3 DFPT Γ-point phonons with their ground state (6 atoms, 64 k-points, spin-polarised): 34 min on 16 vCPUs (AMD EPYC).", "Our DFT code, HSE06 single point (6 atoms, 49 k-points, spin-polarised): 68 s on 16 vCPUs (Intel Xeon).", "Our DFT code, HSE06 DFPT permittivity and Born charges with their ground state (6 atoms, 49 k-points, 64-point k-mesh for the field's response in a reduced basis, 280-point k-mesh for the sum of the electric susceptibility, 4×4×4 k-mesh for the exact exchange in that response, spin-polarised): 24 min on 32 vCPUs (AMD EPYC).", "Together these used 22 vCPU-hours."]}}